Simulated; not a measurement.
{"formula": "Cu2CdGeTe2S2", "space_group": "C2", "property": "point defect", "of": {"defect": "Cu vacancy"}, "method": {"name": "r²SCAN supercell at one k-point, searched from several starting structures in PBEsol, corrected for its size, and set against HSE06's band edges", "program": "VASP 6.6.1, with our DFT code for the band edges and the permittivity, and pydefect 0.10.1 for the correction"}, "notes": ["The remaining notes are on the crystal's structure and ground state.", "r²SCAN puts Cu's and Ag's filled d levels too high, so such a compound's gap is typically 0.6 to 1.1 eV too narrow, and can close."], "caution": "Some of these results are doubtful; see the notes after them.", "structure": {"cell": {"a": 12.505, "b": 5.831, "c": 5.839, "beta": 116.08}, "sites": [["Cu", "4c", 0.2502, 0, 0.3031], ["Cd", "2a", 0, 0.479, 0], ["Ge", "2b", 0, 0.0397, 0.5], ["Te", "4c", 0.142, 0.7794, 0.8721], ["S", "4c", 0.1306, 0.2427, 0.3984]], "relaxed_in": "r²SCAN", "starting_structure": "a calculated one from the Open Quantum Materials Database"}, "values": {"host_band_gap_eV": 1.04, "stable_charges": [0, -1], "transition_levels": [{"charges": "0/-1", "above_valence_band_eV": 0.04, "below_conduction_band_eV": 1.01, "kind": "shallow acceptor"}], "formation_energy_with_fermi_level_at_valence_band_top_eV": {"0": 0.6, "-1": 0.63}, "formation_energy_with_fermi_level_in_mid_gap_eV": 0.11, "growth_for_these_energies": {"favours_the_defect": "most", "chemical_potentials_from_elements_at_0_K_eV": {"Cu": -0.31}, "in_equilibrium_with": ["the phases into which the crystal would decompose, in its place", "solid GeTe from Alexandria", "solid Cu₅Ge₂Te₇ (structure by analogy)", "solid Ge₄Te₉ (structure by analogy)"]}, "opposite_growth": {"chemical_potentials_from_elements_at_0_K_eV": {"Cu": -0.19}, "in_equilibrium_with": ["the phases into which the crystal would decompose, in its place", "elemental Ge", "solid GeTe from Alexandria", "solid Cu₅Ge₂Te₇ (structure by analogy)"], "adds_to_formation_energy_eV": 0.11}}, "ground_state": {"method": "r²SCAN", "program": "our DFT code", "energy_above_hull_meV_per_atom": 41, "magnetic_order": "none"}, "notes_on_the_results": {"notes": ["Charges from +1 to −1 were calculated, in a supercell of 48 atoms whose images lie 10.8 Å apart. There, at one mean-value k-point, away from Γ, VASP relaxed six defect structures with PBEsol, and then, with r²SCAN, the best at each charge that the defect held. A relaxation stops, often at its first step in the second functional, once it is predicted to gain under 4 meV more in the first or 8 meV in the second, and that gain is counted. One that runs out of steps may have up to 50 meV left. The size correction (after Kumagai and Oba) uses a static permittivity of 12.1 to 13.6 by axis, from our DFT code's perturbation theory with r²SCAN. That functional gives this crystal a direct gap of only 0.41 eV, so the permittivity is a rough one, from a coarse k-mesh that avoids the points of high symmetry.", "Aligned by the mean electrostatic potential, HSE06's valence-band top lies 0.51 eV below r²SCAN's, and its conduction-band bottom 0.12 eV above r²SCAN's, whose gap is 0.41 eV with the supercell's settings. These values leave out spin–orbit coupling, which narrows the ground state's gap by 0.05 eV. Unless it is said below, a deep level stays put while those edges move, so its depth changes by that edge's shift.", "The level (0/−1) is shallow: no deeper state of its hole was found by a search that began in PBEsol, and a hydrogen-like model with a calculated band mass of 0.45 free-electron masses binds it by roughly 0.036 eV.", "At a charge of −1, its 2 nearest S (at first 2.29 Å away) move about 0.05 Å outwards, and its 2 nearest Te (at first 2.60 Å away) move about 0.15 Å inwards.", "These energies put the crystal 41 meV per atom above its competing phases of other formulas, so it is taken as level with them, which narrows the chemical potentials' range or fixes them.", "With the Fermi level less than 0.41 eV below the conduction-band bottom its energy is below zero, so it would form until it had pushed the Fermi level back."], "on_the_method": {"known_error": "This sort of defect wasn't checked systematically, but donors' levels deeper than 0.1 eV were 0.4 eV from measured ones on average, and anion vacancies' 0.6 eV; formation energies were 0.5 eV off for Schottky and Frenkel pairs, nearly all in halides, and a like calculation of neutral oxygen vacancies was 0.8 eV off."}}, "run_times": {"this_property": ["Our DFT code, r²SCAN single point (8 atoms, 48 k-points): 9 s on 4 vCPUs (AMD EPYC).", "Our DFT code, HSE06 single point with band energies (8 atoms, 75 k-points, bands at 1 k-point): 76 s on 16 vCPUs (AMD EPYC).", "Our DFT code, r²SCAN single point with band energies (8 atoms, 5×5×5 k-mesh, bands at 4 k-points): 16 s on 4 vCPUs (AMD EPYC).", "Our DFT code, r²SCAN DFPT permittivity and Born charges with their ground state (8 atoms, 48 k-points): 2.9 min on 16 vCPUs (AMD EPYC).", "Our DFT code, r²SCAN DFPT Γ-point phonons with their ground state (8 atoms, 48 k-points): 14 min on 16 vCPUs (AMD EPYC).", "pydefect, finite-size charge corrections, 5 runs: 2 to 3 s each on 4 vCPUs (AMD EPYC), summing to 12 s.", "Its runs, timed or not, include those on the perfect crystal, and any on an element, but not those behind its hull of competing phases."]}}